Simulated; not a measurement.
{"formula": "PdCrO2", "space_group": "R-3m", "property": "relaxed structure and ground state", "method": {"name": "optB88-vdW", "program": "VASP 6.6.1", "in_general": "The crystal is relaxed with density functional theory in VASP, a plane-wave PAW code, using optB88-vdW, a nonlocal van der Waals functional, with spin. DFT starts from a learned potential's guess (PET-MAD or PET-OMat) where that lies near the starting structure, and from the starting structure too where the guess goes far. A few collinear magnetic orders are tried wherever a moment survives, and the relaxation keeps the starting symmetry unless such an order lowers it. All this is at 0 K, for perfectly ordered crystals, without zero-point energy, spin–orbit coupling or a Hubbard U. VASP gives the energies, forces and stresses, and our own optimiser moves the atoms and the cell, with the stress corrected for the finite cutoff.", "caveats": ["This functional's exchange is a GGA's, which makes a magnetic insulator's gap far too narrow, or closes it. In our test rev-vdW-DF2 gave NiCl₂ 1.0 eV, where HSE06 gave 4.2.", "The ground state's runs didn't search the filling of the open d or f shell, so a state of lower energy, perhaps with a gap, may have been missed."]}, "notes": ["This functional's exchange is a GGA's, which makes a magnetic insulator's gap far too narrow, or closes it. In our test rev-vdW-DF2 gave NiCl₂ 1.0 eV, where HSE06 gave 4.2."], "structure": {"cell": {"a": 2.914, "c": 18.361}, "sites": [["Pd", "3a", 0, 0, 0], ["Cr", "3b", 0, 0, 0.5], ["O", "6c", 0, 0, 0.1104]], "relaxed_in": "optB88-vdW", "starting_structure": "a calculated one from the Materials Project", "before_relaxation": {"space_group": "R-3m", "cell": {"a": 2.944, "c": 18.058}, "sites": [["Pd", "3a", 0, 0, 0], ["Cr", "3b", 0, 0, 0.5], ["O", "6c", 0, 0, 0.1113]]}}, "values": {"volume_Å3_per_atom": 11.25, "density_g_per_cm3": 7.03, "formation_energy_eV_per_atom": -1.592, "band_gap_eV": 0.0, "magnetic_order": "antiferromagnetic", "net_spin_moment_μB_per_formula_unit": 0.0, "largest_atomic_spin_moment_μB": 2.21}, "notes_on_the_results": {"notes": ["Relaxed PdCrO₂: space group R-3m, 4 atoms in the primitive cell, 11.25 Å³ per atom, 7.03 g/cm³", "Neighbours: Pd has 2 O at 2.03 Å (180° apart) and 6 Pd at 2.91 Å. Cr has 6 O at 1.97 Å [CrO₆ octahedron, angles 85 to 95°]. O has 3 Cr at 1.97 Å and 1 Pd at 2.03 Å. The shortest Cr–Cr distance is 2.91 Å and Pd–Cr 3.49 Å.", "Formation energy: −1.592 eV per atom, from fcc Pd (space group Fm-3m, ferromagnetic in optB88-vdW, unlike the real metal), antiferromagnetic bcc Cr (space group Im-3m) and O₂ molecules.", "Magnetism: antiferromagnetic, with no net moment. Spins are opposed in 2/3 of the Cr–Cr pairs at 2.91 Å. The moments within atomic spheres, whose radii are about 0.4 of each atom's shortest bond and so grow with it, are Cr ±2.21 μB.", "This is the lowest state found from 11 collinear starts. On the structure relaxed from parallel spins, rougher runs with fewer k-points give the states these energies in meV per Cr, by the share of Cr–Cr pairs that are opposed: this order (2/3 at 2.96 Å, 1/3 at 5.12 Å and 2/3 at 6.28 Å), −51; 2/3 at 2.96 Å, 2/3 at 5.12 Å and 1/3 at 6.28 Å, −47; 2/3 at 2.96 Å, 2/3 at 5.12 Å and 2/3 at 6.28 Å, −41; 2/3 at 2.96 Å, 1/3 at 5.12 Å and 1/3 at 6.28 Å, −37; parallel, 0. With each relaxed and with the full k-points, this state lies 74 meV per Cr below parallel spins. The list leaves out further states, from −28 up.", "This order strains the crystal by up to 0.7% and shifts atoms by up to 0.04 Å, which is averaged out in the structure above.", "Band gap (optB88-vdW): none, so it is a metal. Its electrons could fill whole bands, but these overlap the next by at least 0.72 eV. The density of states at the Fermi level, averaged over about 0.1 eV, is 0.15 per eV per atom."]}, "run_times": {"this_calculation": ["VASP, optB88-vdW single point, 11 runs (light settings): from 18 s (4 atoms, 338 k-points) to 80 s (8 atoms, 196 k-points, spin-polarised) on 16 vCPUs, summing to 8.2 min.", "VASP, optB88-vdW single point, 8 runs (16 atoms, spin-polarised): from 2.1 min (128 k-points, light settings) to 31 min (784 k-points) on 32 vCPUs, summing to 74 min.", "The learned potential PET-OMat, finite-difference Hessian to precondition DFT's relaxation, 6 runs: from 8 s (4 atoms) to 14 s (16 atoms) on 4 vCPUs (Intel Xeon), summing to 66 s.", "VASP, optB88-vdW relaxation, 2 runs (4 atoms, spin-polarised): 2.3 min (400 k-points, 4 steps) and 5.7 min (2,700 k-points, 3 steps) on 16 vCPUs (AMD EPYC).", "VASP, optB88-vdW relaxation, 4 runs (16 atoms, spin-polarised): from 9.9 min (100 k-points, 4 steps) to 93 min (784 k-points, 3 steps) on 32 vCPUs, summing to 3.1 h.", "VASP, optB88-vdW single point with band energies (16 atoms, 784 k-points, bands at 872 k-points, spin-polarised): 66 min on 32 vCPUs (Intel Xeon).", "Together these used 179 vCPU-hours."]}}